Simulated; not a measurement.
{"material": "amorphous C₃₈Si₃₇H₂₅ at 1.793 g/cm³", "family": "covalent amorphous films", "design": {"base": "Si", "second": "H", "second_percent": 25, "third": "C", "third_percent": 38, "fourth": null, "fourth_percent": 0, "packing": 75}, "nominal_atomic_percent": {"C": 38.0, "H": 25.0, "Si": 37.0}, "method": "One cell of this glass, which learned potentials quenched from the melt and DFT then relaxed. One cell's values scatter about the glass's. Springs hindered gas molecules from forming while it was hot, and where there is Si they also hinder any O from bonding to C or H. The density is an input. So fast a quench leaves far more dangling bonds than a real film has, and the composition may really crystallise or unmix. VASP then calculated the cells in r²SCAN+rVV10 at one k-point, without spin. A cell counts as relaxed if no force is over 0.15 eV/Å. A learned potential proposes how the ions follow a strain or a field, and directions in which it slides are pinned. That can leave one cell's modulus a fifth too high. The moduli are Voigt's averages, an upper bound. Neighbours are counted within 0.4 Å of the sum of their covalent radii but not across four-membered rings, and their means are over the atoms other than hydrogen. The mean bond length averages each kind of bond's median, and leaves out bonds to hydrogen. The formation energy is from the elements' crystals and molecules, whose runs had their own cutoff and k-meshes, with no correction. The electrons' responses are plain r²SCAN's. The spectrum is of independent electrons on a finer mesh, with the empty bands raised by HSE06's shift. The index is at 633 nm, from ε∞ in a finite field, with that spectrum's dispersion. A defect's absorption can pull a cell's index below √ε∞.", "check_against_measurements": {"summary": "Against measurements on deposited films, at their measured densities, this method's mean error, and its root-mean-square error in a change, were: Young's modulus 15% high and 31% (9 cases, and 4 with no value); index 31% high and 76% (10 cases, and 7 with no value); dielectric constant κ 4% low and 23% (13 cases, and 1 with no value). Over amorphous materials of all sorts, they were 1% high and 2% for 50 bond lengths, and 1% high and 13% for 53 coordination numbers. The index did no better than predicting no change. No formation energy or thermal conductivity was compared.", "properties": {"Young's modulus": {"bar": "missed, with an error in a change of 31%, against a bar of 22% and 143% for predicting no change", "least_change_taken_as_resolved": "37%"}, "dielectric constant κ": {"bar": "missed, with an error in a change of 23%, against a bar of 15% and 40% for predicting no change", "least_change_taken_as_resolved": "27%"}, "mean bond length": {"bar": "missed, with an error in a change of 2.7% among films, against a bar of 2% and 22% for predicting no change", "least_change_taken_as_resolved": "4%"}, "mean coordination number": {"bar": "missed, with an error in a change of 13% (15% among films), against a bar of 10% and 69% for predicting no change", "least_change_taken_as_resolved": "17%"}}, "failed": {"refractive index": "an error in a change of 76%, against a bar of 3.5% and 18% for predicting no change"}}, "atoms_in_the_cell": {"C": 46, "H": 30, "Si": 45}, "density_g_per_cm3": 1.793, "youngs_modulus_gpa": 88.351, "mean_coordination": 3.923, "mean_bond_length_angstrom": 1.877, "formation_energy_ev_per_atom": 0.106, "pressure_gpa": -1.241, "bulk_modulus_gpa": 47.63, "shear_modulus_gpa": 37.096, "hse06_gap_between_levels_at_gamma_ev": 1.813, "failures": ["It gave no response to a field. Its ε∞ was very uneven or far too large, as a level in the gap can make it, and is left out."], "structure_from_the_learned_potential": {"cubic_cell_side_angstrom": 11.959, "positions_angstrom": {"C": [[2.426, 4.962, 11.411], [0.726, 0.624, 5.526], [6.107, 2.015, 5.81], [7.969, 1.611, 3.463], [5.321, 6.83, 8.627], [4.378, 7.181, 0.198], [2.828, 4.929, 8.379], [2.204, 9.543, 5.282], [7.66, 8.524, 5.226], [4.011, 11.89, 5.25], [3.284, 7.34, 3.416], [5.98, 6.985, 11.515], [8.647, 8.015, 0.524], [3.023, 2.304, 6.596], [6.797, 4.422, 3.896], [2.911, 4.896, 5.333], [0.687, 6.546, 4.416], [6.35, 7.145, 2.475], [6.285, 2.896, 1.329], [9.974, 4.028, 3.378], [5.481, 6.736, 5.471], [5.104, 0.582, 8.138], [0.247, 3.378, 1.267], [2.865, 7.364, 6.774], [2.671, 4.82, 2.313], [5.442, 4.182, 7.091], [1.206, 7.201, 7.264], [2.594, 7.718, 9.683], [5.002, 4.235, 10.703], [5.216, 0.295, 2.405], [5.005, 0.642, 11.279], [0.992, 3.318, 4.212], [5.043, 9.727, 9.933], [6.757, 11.349, 5.196], [6.187, 9.797, 0.816], [5.092, 9.485, 6.931], [8.149, 7.328, 4.808], [5.094, 9.464, 3.882], [2.362, 11.384, 7.641], [0.377, 4.062, 6.78], [3.337, 2.388, 0.677], [4.123, 2.653, 3.638], [8.075, 9.708, 2.843], [2.765, 2.097, 9.686], [2.34, 10.036, 8.294], [4.208, 5.023, 1.96]], "H": [[7.969, 3.873, 6.205], [1.644, 7.632, 0.209], [9.479, 10.74, 5.046], [7.16, 0.344, 0.851], [0.913, 7.019, 1.822], [11.936, 0.204, 6.201], [2.581, 10.033, 11.093], [8.757, 8.858, 2.993], [9.196, 7.221, 4.523], [11.448, 3.462, 0.492], [0.302, 0.623, 4.519], [8.661, 1.181, 6.073], [7.424, 5.438, 9.77], [2.488, 0.651, 2.644], [2.155, 0.087, 11.491], [0.178, 5.496, 9.182], [10.025, 5.118, 3.476], [7.245, 8.815, 8.54], [11.589, 6.741, 4.19], [11.845, 8.707, 9.253], [7.077, 11.542, 9.769], [7.273, 2.39, 8.404], [7.49, 6.03, 7.209], [7.842, 5.388, 0.87], [8.892, 7.931, 11.417], [1.662, 2.127, 9.637], [2.725, 9.932, 2.57], [9.556, 7.754, 1.078], [8.84, 10.787, 0.202], [11.242, 3.996, 6.76]], "Si": [[11.623, 3.388, 2.911], [6.014, 5.945, 7.145], [5.433, 3.772, 2.709], [3.26, 9.206, 6.861], [1.212, 8.469, 8.649], [1.029, 5.319, 7.985], [6.758, 6.266, 4.13], [3.272, 9.159, 3.71], [7.298, 6.757, 0.897], [5.765, 8.7, 8.523], [2.214, 11.412, 5.791], [5.593, 11.661, 9.76], [2.733, 3.8, 3.818], [6.017, 5.767, 10.081], [3.198, 9.503, 9.859], [1.011, 4.887, 5.233], [2.531, 6.862, 11.295], [3.496, 6.663, 8.418], [5.345, 11.351, 6.569], [6.013, 2.268, 7.631], [3.212, 3.983, 9.935], [3.149, 1.158, 11.276], [3.223, 1.06, 8.092], [3.7, 1.447, 2.298], [8.144, 10.228, 4.658], [6.328, 9.006, 2.59], [5.45, 8.739, 11.482], [1.219, 2.422, 5.899], [7.516, 1.049, 5.128], [1.776, 6.427, 2.846], [8.369, 3.364, 3.426], [5.26, 11.288, 4.012], [5.183, 2.643, 11.898], [3.584, 4.067, 6.874], [4.564, 6.818, 2.127], [5.807, 8.589, 5.444], [5.712, 11.606, 0.774], [4.156, 5.171, 0.111], [1.965, 3.803, 0.903], [8.12, 9.756, 0.977], [6.75, 1.435, 2.223], [3.696, 6.514, 5.154], [1.33, 7.88, 5.583], [4.318, 1.759, 5.268], [6.589, 3.742, 5.637]]}}, "structure_relaxed_by_dft": {"cubic_cell_side_angstrom": 11.959, "positions_angstrom": {"C": [[2.443, 4.943, 11.393], [0.734, 0.634, 5.472], [6.114, 2.017, 5.814], [7.966, 1.621, 3.464], [5.317, 6.849, 8.626], [4.347, 7.232, 0.22], [2.843, 4.918, 8.378], [2.214, 9.561, 5.285], [7.658, 8.537, 5.252], [4.023, 11.902, 5.243], [3.274, 7.341, 3.429], [5.919, 6.968, 11.549], [8.61, 8.012, 0.486], [3.034, 2.299, 6.593], [6.799, 4.432, 3.902], [2.914, 4.893, 5.329], [0.673, 6.54, 4.425], [6.332, 7.15, 2.483], [6.328, 2.916, 1.339], [9.97, 4.028, 3.363], [5.467, 6.753, 5.478], [5.135, 0.593, 8.146], [0.254, 3.389, 1.255], [2.862, 7.372, 6.776], [2.68, 4.837, 2.295], [5.441, 4.189, 7.085], [1.254, 7.184, 7.27], [2.596, 7.694, 9.693], [5.018, 4.213, 10.682], [5.213, 0.293, 2.405], [5.038, 0.654, 11.28], [0.995, 3.328, 4.197], [5.045, 9.735, 9.938], [6.765, 11.353, 5.184], [6.179, 9.805, 0.823], [5.086, 9.505, 6.936], [8.136, 7.346, 4.814], [5.078, 9.474, 3.872], [2.356, 11.384, 7.633], [0.388, 4.05, 6.789], [3.37, 2.398, 0.679], [4.129, 2.663, 3.637], [8.074, 9.686, 2.837], [2.792, 2.077, 9.677], [2.298, 10.004, 8.318], [4.223, 5.027, 1.971]], "H": [[7.976, 3.88, 6.228], [1.67, 7.593, 0.264], [9.496, 10.744, 5.032], [7.181, 0.353, 0.857], [0.9, 7.071, 1.845], [11.934, 0.198, 6.133], [2.618, 9.993, 11.131], [8.729, 8.817, 2.991], [9.188, 7.243, 4.517], [11.466, 3.493, 0.467], [0.321, 0.66, 4.457], [8.651, 1.187, 6.097], [7.438, 5.504, 9.802], [2.48, 0.668, 2.635], [2.197, 0.068, 11.51], [0.198, 5.512, 9.214], [10.017, 5.118, 3.489], [7.249, 8.826, 8.543], [11.575, 6.708, 4.18], [11.791, 8.52, 9.287], [7.111, 11.521, 9.785], [7.309, 2.421, 8.394], [7.487, 6.031, 7.218], [7.821, 5.371, 0.897], [8.786, 7.935, 11.362], [1.684, 2.095, 9.632], [2.69, 9.92, 2.551], [9.556, 7.745, 0.975], [8.821, 10.806, 0.188], [11.252, 3.961, 6.763]], "Si": [[11.625, 3.401, 2.898], [6.006, 5.959, 7.152], [5.44, 3.769, 2.719], [3.237, 9.245, 6.898], [1.186, 8.443, 8.68], [1.039, 5.305, 8.006], [6.741, 6.277, 4.133], [3.25, 9.168, 3.71], [7.269, 6.746, 0.909], [5.761, 8.719, 8.524], [2.218, 11.426, 5.797], [5.625, 11.664, 9.763], [2.738, 3.81, 3.81], [6.006, 5.784, 10.086], [3.191, 9.48, 9.855], [1.009, 4.886, 5.247], [2.534, 6.848, 11.301], [3.49, 6.658, 8.422], [5.333, 11.367, 6.568], [6.039, 2.253, 7.641], [3.223, 3.961, 9.925], [3.177, 1.157, 11.278], [3.226, 1.024, 8.077], [3.709, 1.448, 2.306], [8.151, 10.231, 4.655], [6.306, 9.005, 2.585], [5.421, 8.749, 11.492], [1.23, 2.417, 5.893], [7.52, 1.054, 5.128], [1.764, 6.433, 2.854], [8.352, 3.383, 3.349], [5.262, 11.3, 4.013], [5.219, 2.64, 11.902], [3.584, 4.06, 6.867], [4.546, 6.826, 2.134], [5.788, 8.614, 5.447], [5.713, 11.614, 0.778], [4.167, 5.129, 0.115], [1.985, 3.788, 0.891], [8.114, 9.762, 0.969], [6.756, 1.423, 2.212], [3.679, 6.519, 5.163], [1.304, 7.889, 5.596], [4.324, 1.766, 5.267], [6.604, 3.744, 5.644]]}}, "run_times": ["melt and quenches on learned NEPs in LAMMPS, and an anneal on PET-MAD-S 1.6, 6 runs (119 to 121 atoms): 5,315 to 5,813 s each on 4 vCPUs (AMD EPYC).", "r²SCAN+rVV10 relaxation in VASP, 6 runs (119 to 121 atoms): 696 to 1,643 s each on 16 vCPUs (AMD EPYC, Intel Xeon).", "r²SCAN response to a field in VASP, 2 runs (120 to 121 atoms): 746 to 1,834 s each on 16 vCPUs (AMD EPYC, Intel Xeon).", "r²SCAN response to a field in VASP (again, by damped steps, as the Born charges had missed their sum rule), 2 runs (120 to 121 atoms): 1,378 to 4,973 s each on 16 vCPUs (AMD EPYC, Intel Xeon).", "r²SCAN+rVV10 force constants in VASP, 2 runs (120 to 121 atoms): 771 to 1,187 s each on 16 vCPUs (AMD EPYC, Intel Xeon).", "r²SCAN+rVV10 elastic constants in VASP, 6 runs (119 to 121 atoms): 1,138 to 2,838 s each on 16 vCPUs (AMD EPYC, Intel Xeon).", "HSE06 levels in VASP, 4 runs (119 to 121 atoms): 129 to 1,178 s each on 16 vCPUs (AMD EPYC, Intel Xeon).", "r²SCAN optical spectrum in VASP, 4 runs (119 to 121 atoms): 382 to 863 s each on 16 vCPUs (AMD EPYC, Intel Xeon).", "r²SCAN response to a field in VASP, with no result, 2 runs: 82 to 118 s each on 16 vCPUs (AMD EPYC, Intel Xeon)."]}